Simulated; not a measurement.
{"title": "The residual resistivity of TiSi2 (C54) with Mo on sites of Ti, 2.9 for each 100 of all its sites, which is 9% of its Ti sites", "composition, at.%": {"Ti": 30.5, "Si": 66.7, "Mo": 2.9}, "the perfect crystal": "TiSi2 (C54), Fddd (70)", "series": ["The residual resistivity of TiSi2 (C54) with Mo on sites of Ti", "The residual resistivity of TiSi2 (C54) with defects, about 3 for each 100 of all the crystal's sites", "The residual resistivity of silicides with Mo on sites of the other element, about 3 for each 100 of all the crystal's sites"], "method": "The Kubo–Greenwood formula, summed by our own script on the levels and velocities of plane-wave PAW DFT in VASP 6.6.1, in r²SCAN, PBEsol and LDA, all on structures that PBEsol relaxed at 400 eV on 2×2×2 k-points. Each method has one self-consistent run on each cell, on 8 other inequivalent k-points, at 400 eV, with a Gaussian smearing of 0.1 eV and the PBE PAW datasets Si, Ti_pv and Mo. The runs have no spin, and no moments were tried. A periodic cell conducts perfectly by itself, so each one's conductivity, as a mean over directions, was summed with an added scattering rate η of 0.1 to 0.5 eV (a Lorentzian's half width), and fitted to 1/(ρ + aη) + cη. The result is the cells' mean ρ, and the extrapolation is our own. The atoms are at rest, so it leaves out phonons, as well as grain boundaries, surfaces, spin–orbit coupling and localisation beyond the cell.", "structures found by": "Three supercells of different shapes each had 70 Ti and 140 Si sites. In each, 6 random Ti atoms were replaced by Mo. Each cell was shaken and relaxed on the learned potential PET-MAD, and PBEsol then relaxed its atoms and its cell. The disorder is frozen in, and wasn't annealed. We didn't calculate whether the crystal would hold so much, or would hold it in this form, so a real film may instead have other defects, clusters or a second phase.", "our tests": "We compared about 680 of our results with about 3 defects for each 100 sites, in PBEsol, with the dilute limit by another method and program, which they needn't match exactly. In hosts with ample carriers, about 530 defects with no spin gave a median of 0.99 times that limit, with four fifths between 0.78 and 1.22 times, and all between 0.3 and 2.5. Another 70 weak scatterers, whose limit is under 5 µΩ·cm, gave 0.8 to 2.3 times, and 34 that were run with spin 0.2 to 1.9. In semimetals and other hosts with few carriers, 46 gave 0.1 to 3.3 times. That leaves out the cases that we call unresolved and ten whose guests lay in another place, and no larger amount was compared. The functionals share these errors, so their spread is no bound on them.", "lab check": "This method narrowly passed its lab check on crystals. r²SCAN (or PBEsol, for three with moments) was off by a factor of 1.32 on average, where our limit for passing is 1.35, against the measured residual resistivities of 21 crystals with 2 to 26% of vacancies or solutes. It gave 0.6 to 1.3 times the measured value, but 3.5 times for one nitride whose perfect crystal is unstable. It put in the right order all ten pairs that differ only in amount, and whose measured values differ by over 20%. None had interstitials or exchanged atoms, and none was of NiAl, TiN, Ru, Mo, Rh or Ir.", "doubts": ["Some of these results are doubtful; see the notes after them."], "results": {"r²SCAN": {"the residual resistivity, in µΩ·cm": 20.9, "the same from each cell alone, µΩ·cm": [22.4, 22.2, 17.9], "the same from η of 0.2 to 0.6 eV, µΩ·cm": 25.6, "the same for the perfect crystal, which should give zero, µΩ·cm": 1.1, "states at the Fermi level, per eV and atom": 0.28, "the perfect crystal's states there": 0.36}, "PBEsol": {"the residual resistivity, in µΩ·cm": 20.8, "the same from each cell alone, µΩ·cm": [22.2, 22.1, 18.2], "the same from η of 0.2 to 0.6 eV, µΩ·cm": 26.1, "the same for the perfect crystal, which should give zero, µΩ·cm": 1.4, "states at the Fermi level, per eV and atom": 0.3, "the perfect crystal's states there": 0.39}, "LDA": {"the residual resistivity, in µΩ·cm": 20.7, "the same from each cell alone, µΩ·cm": [22.1, 21.9, 18.1], "the same from η of 0.2 to 0.6 eV, µΩ·cm": 26.1, "the same for the perfect crystal, which should give zero, µΩ·cm": 1.4, "states at the Fermi level, per eV and atom": 0.31, "the perfect crystal's states there": 0.4}}, "the methods' range, as % of their mean": 1, "the resistivity over the number of defects for each 100 of all the sites, µΩ·cm": {"r²SCAN": 7.3, "PBEsol": 7.3, "LDA": 7.2}, "each element's rough share of the states at the Fermi level within the atoms' spheres, in r²SCAN, %": {"Ti": 76, "Si": 17, "Mo": 6}, "the relaxed cells, in PBEsol": {"density, g/cm³": 4.36, "the perfect crystal's density, g/cm³": 4.18, "swelling over the perfect crystal with as many sites, % by volume (unsure by 0.5 points or more)": -0.4, "the largest principal strain of any cell against the perfect crystal, at equal volumes, % (unsure by up to 2 points)": 0.2, "rms move of the atoms from their sites, Å": 0.02, "shortest and typical distance from an atom of the first element to the nearest of the second, Å": {"Mo–Mo": [3.19, 4.45], "Mo–Ti": [3.16, 3.17], "Mo–Si": [2.53, 2.54], "Ti–Ti": [3.15, 3.17], "Ti–Si": [2.52, 2.53], "Si–Si": [2.49, 2.51]}}, "the first cell": {"vectors, Å": [[-4.749, -12.242, 4.247], [4.752, 4.082, 12.749], [-11.872, 8.161, 4.248]], "atoms, Å": [["Si", -15.44, -3.35, 10.61], ["Si", -3.56, -8.87, 6.37], ["Si", -14.24, -2.76, 12.74], ["Si", -2.39, -5.39, 8.51], ["Si", -3.56, -3.37, 6.38], ["Si", -3.57, -0.7, 6.36], ["Si", -2.38, -2.75, 8.5], ["Si", -2.37, 2.74, 8.5], ["Si", -1.19, 0.71, 6.37], ["Si", -1.19, 3.37, 6.37], ["Si", 0.0, 1.34, 8.49], ["Si", -4.74, -5.42, 12.75], ["Si", -3.56, -7.46, 10.61], ["Si", -3.56, -4.79, 10.64], ["Si", -2.37, -6.86, 12.74], ["Si", -2.38, -1.33, 12.74], ["Si", -1.19, -3.38, 10.62], ["Si", -1.19, -0.7, 10.61], ["Si", 0.0, -2.75, 12.75], ["Si", 0.0, 2.77, 12.75], ["Si", 1.18, 0.7, 10.62], ["Si", 1.2, 3.38, 10.62], ["Si", 2.38, 1.3, 12.75], ["Si", -2.37, -5.41, 16.99], ["Si", -1.16, -7.45, 14.86], ["Si", -1.19, -4.77, 14.87], ["Si", -4.74, -10.9, 4.23], ["Si", -4.75, -5.41, 4.25], ["Si", 1.19, -3.36, 14.87], ["Si", 1.19, -0.7, 14.87], ["Si", -2.38, -6.82, 4.25], ["Si", -2.37, -1.3, 4.24], ["Si", -1.19, -3.38, 2.14], ["Si", -1.18, -0.7, 2.12], ["Si", -11.89, 5.42, 8.51], ["Si", -4.74, -9.5, 8.49], ["Si", -5.94, 0.71, 6.38], ["Si", -5.94, 3.39, 6.37], ["Si", -4.76, 1.33, 8.51], ["Si", -9.5, -5.43, 12.74], ["Si", -3.56, 4.78, 6.37], ["Si", -8.31, -4.8, 10.62], ["Si", -2.37, 5.42, 8.49], ["Si", -7.12, -1.34, 12.74], ["Si", -5.93, -3.38, 10.62], ["Si", -5.95, -0.7, 10.62], ["Si", -4.75, -2.75, 12.75], ["Si", -4.74, 2.75, 12.75], ["Si", -3.56, 0.7, 10.62], ["Si", -3.56, 3.38, 10.62], ["Si", -2.38, 1.33, 12.75], ["Si", -2.37, 6.82, 12.75], ["Si", -1.18, 4.79, 10.62], ["Si", -5.93, -4.78, 14.87], ["Si", 0.01, 5.41, 12.74], ["Si", -4.75, -1.33, 16.98], ["Si", -3.57, -3.37, 14.87], ["Si", -3.57, -0.71, 14.87], ["Si", -2.37, -2.74, 16.99], ["Si", -7.13, -1.31, 4.25], ["Si", -1.2, 0.71, 14.87], ["Si", -1.18, 3.38, 14.87], ["Si", -4.75, -2.81, 4.25], ["Si", -4.74, 2.76, 4.25], ["Si", -3.55, 0.7, 2.11], ["Si", -8.3, -8.86, 6.37], ["Si", -2.37, 1.33, 4.24], ["Si", -7.12, -5.42, 8.51], ["Si", -5.93, -7.46, 6.36], ["Si", -5.94, -4.79, 6.37], ["Si", -4.74, -6.84, 8.5], ["Si", -4.75, -1.31, 8.49], ["Si", -8.31, 4.79, 6.38], ["Si", -8.3, 7.43, 6.37], ["Si", -7.12, 5.41, 8.5], ["Si", -11.88, -1.33, 12.76], ["Si", -10.67, -3.37, 10.62], ["Si", -10.7, -0.73, 10.63], ["Si", -9.49, -2.74, 12.75], ["Si", -9.5, 2.74, 12.75], ["Si", -8.31, 0.75, 10.63], ["Si", -8.32, 3.38, 10.62], ["Si", -7.12, 1.34, 12.76], ["Si", -7.12, 6.82, 12.75], ["Si", -5.93, 4.78, 10.63], ["Si", -5.94, 7.45, 10.62], ["Si", -4.75, 5.41, 12.75], ["Si", -9.49, -1.34, 17.0], ["Si", -8.31, -3.37, 14.88], ["Si", -8.3, -0.74, 14.86], ["Si", -7.11, -2.76, 16.99], ["Si", -7.12, 2.78, 17.01], ["Si", -5.94, 0.71, 14.87], ["Si", -5.92, 3.38, 14.88], ["Si", -4.74, 1.31, 17.0], ["Si", -9.5, 2.74, 4.25], ["Si", -3.55, 4.8, 14.87], ["Si", -3.55, 7.46, 14.87], ["Si", -7.12, 1.35, 4.25], ["Si", -11.86, -5.41, 8.49], ["Si", -10.68, -7.46, 6.37], ["Si", -10.69, -4.78, 6.37], ["Si", -9.49, -6.83, 8.5], ["Si", -9.48, -1.3, 8.49], ["Si", -8.31, -3.38, 6.37], ["Si", -8.31, -0.7, 6.37], ["Si", -7.13, -2.78, 8.49], ["Si", -7.13, 2.75, 8.5], ["Si", -13.06, 0.71, 10.62], ["Si", -1.18, -4.78, 6.37], ["Si", -11.87, 1.32, 12.74], ["Si", 0.0, -1.34, 8.49], ["Si", -10.69, 4.8, 10.62], ["Si", -10.69, 7.46, 10.62], ["Si", -9.5, 5.42, 12.74], ["Si", 2.39, 2.75, 8.51], ["Si", -8.31, 8.86, 10.63], ["Si", -13.05, -0.69, 14.88], ["Si", -7.12, 9.48, 12.76], ["Si", 0.01, -5.38, 12.74], ["Si", -10.69, 0.73, 14.88], ["Si", -10.67, 3.38, 14.87], ["Si", -9.49, 1.34, 17.0], ["Si", -9.5, 6.82, 16.99], ["Si", -8.3, 4.8, 14.88], ["Si", -8.31, 7.46, 14.87], ["Si", -7.11, 5.42, 17.0], ["Si", -7.13, 10.9, 17.01], ["Si", -5.93, 8.87, 14.87], ["Si", -10.69, -0.74, 19.13], ["Si", -9.5, 5.43, 4.25], ["Si", -14.23, -1.34, 8.5], ["Si", -8.3, 0.73, 19.11], ["Si", -13.07, -0.7, 6.38], ["Si", -11.87, -2.77, 8.51], ["Si", -11.88, 2.75, 8.5], ["Si", -10.69, 0.7, 6.37], ["Si", -10.69, 3.38, 6.38], ["Si", -9.51, 1.33, 8.51], ["Si", -9.51, 6.83, 8.5], ["Ti", -2.36, -8.17, 8.5], ["Ti", -1.18, 2.03, 10.63], ["Ti", -2.38, -0.01, 8.49], ["Ti", -3.54, -6.11, 14.86], ["Ti", 0.01, 4.08, 8.49], ["Ti", -1.19, -2.03, 14.87], ["Ti", -2.37, -4.08, 12.75], ["Ti", 0.0, -0.01, 12.74], ["Ti", -5.93, -10.21, 6.36], ["Ti", 2.39, 4.08, 12.74], ["Ti", -3.56, -6.12, 6.38], ["Ti", -4.74, -8.16, 4.24], ["Ti", -1.2, -2.04, 6.37], ["Ti", -2.39, -4.08, 4.26], ["Ti", 1.2, 2.05, 6.37], ["Ti", -0.01, -0.01, 4.24], ["Ti", -3.56, 6.13, 10.62], ["Ti", -4.75, 4.08, 8.5], ["Ti", -5.94, -2.03, 14.86], ["Ti", -7.12, -4.08, 12.74], ["Ti", -3.56, 2.04, 14.88], ["Ti", -4.76, 0.0, 12.74], ["Ti", -1.17, 6.12, 14.87], ["Ti", -2.36, 4.07, 12.75], ["Ti", -8.31, -6.11, 6.37], ["Ti", -4.74, -4.08, 17.0], ["Ti", -7.12, -4.07, 4.24], ["Ti", -3.57, 2.03, 6.37], ["Ti", -4.75, 0.02, 4.25], ["Ti", -5.92, -6.13, 10.62], ["Ti", -7.11, -8.16, 8.49], ["Ti", -3.57, -2.05, 10.62], ["Ti", -4.75, -4.09, 8.51], ["Ti", -10.68, -2.04, 14.88], ["Ti", -11.87, -4.07, 12.75], ["Ti", -8.31, 2.04, 14.88], ["Ti", -5.93, 6.13, 14.87], ["Ti", -7.13, 4.07, 12.75], ["Ti", -8.3, -2.04, 19.12], ["Ti", -4.75, 8.16, 12.75], ["Ti", -7.12, 0.0, 16.99], ["Ti", -8.32, 2.04, 6.38], ["Ti", -4.74, 4.08, 17.0], ["Ti", -5.94, 6.13, 6.37], ["Ti", -7.12, 4.09, 4.25], ["Ti", -8.32, -2.04, 10.61], ["Ti", -9.5, -4.07, 8.49], ["Ti", -5.95, 2.04, 10.63], ["Ti", -7.13, -0.01, 8.5], ["Ti", 1.18, -2.05, 10.62], ["Ti", 0.0, -4.08, 8.5], ["Ti", -8.3, 10.21, 14.89], ["Ti", -9.5, 8.16, 12.75], ["Ti", -10.67, 2.05, 19.11], ["Ti", -11.86, -0.01, 17.0], ["Ti", -13.06, 2.04, 6.38], ["Ti", -9.49, 4.08, 17.0], ["Ti", -10.69, 6.12, 6.38], ["Ti", -7.12, 8.17, 17.01], ["Ti", -13.05, -2.03, 10.63], ["Ti", -10.69, 2.05, 10.62], ["Ti", -11.87, 0.0, 8.51], ["Ti", -8.31, 6.12, 10.62], ["Ti", -9.51, 4.08, 8.49], ["Mo", -1.17, -6.13, 10.61], ["Mo", -3.57, -2.04, 2.13], ["Mo", -5.94, -2.03, 6.37], ["Mo", -9.51, 0.01, 12.75], ["Mo", -10.68, -2.05, 6.38], ["Mo", -14.23, -4.07, 8.49]]}, "notes_on_the_results": {"doubts": ["In r²SCAN, PBEsol and LDA a higher range of η moves the value by over 20%."]}, "run_times": ["relaxations with the learned potential PET-MAD, and not DFT, 4 runs (210 atoms): 20 to 35 s each on 4 vCPUs (AMD EPYC, Intel Xeon).", "PBEsol relaxation, in VASP, 4 runs (210 atoms): 601 to 1,586 s each on 32 vCPUs (AMD EPYC, Intel Xeon).", "r²SCAN single point with optical matrix elements, in VASP, 6 runs (210 atoms): 1,968 to 2,865 s each on 32 vCPUs (AMD EPYC, Intel Xeon).", "PBEsol single point with optical matrix elements, in VASP, 6 runs (210 atoms): 1,251 to 2,320 s each on 32 vCPUs (AMD EPYC).", "LDA single point with optical matrix elements, in VASP, 6 runs (210 atoms): 875 to 1,930 s each on 32 vCPUs (AMD EPYC, Intel Xeon)."]}